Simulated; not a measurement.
{"material": "amorphous Zn₄₆In₃₅Sn₁₉ oxide", "nominal_atomic_percent": {"In": 14.8, "O": 57.72, "Sn": 8.03, "Zn": 19.45}, "how_its_cells_were_made": "The learned potential PET-MAD-S 1.6 cooled 6 melts of about 99 atoms (starting temperature 2700 to 3800 K) at 60 to 83 K/ps, with its pressure corrected to DFT's, to 45% of their starting temperature, and then to 300 K in a few ps. VASP, in r²SCAN+rVV10 without spin, then relaxed each glass's atoms and volume at 0 K. Springs kept the hot anions from pairing. So fast a quench leaves more disorder than a real glass has, and the composition may really crystallise or unmix.", "cell": "Number 3 of 6. One cell's values scatter about the glass's.", "atoms_in_the_cell": {"In": 14, "O": 56, "Sn": 8, "Zn": 19}, "structure": {"method": "A learned potential's quench, last relaxed in r²SCAN+rVV10 by our DFT code.", "cubic_cell_side_angstrom": 10.741, "positions_angstrom": {"In": [[9.06, 8.32, 5.53], [8.6, 9.14, 0.9], [3.96, 6.63, 6.56], [0.64, 9.39, 2.89], [6.35, 6.01, 1.08], [6.51, 8.26, 3.34], [4.32, 4.7, 3.65], [0.16, 1.14, 0.77], [1.52, 4.12, 6.44], [8.57, 2.57, 6.55], [6.29, 0.07, 5.6], [1.97, 3.97, 1.07], [5.82, 0.53, 2.38], [9.66, 5.94, 1.39]], "O": [[2.16, 8.01, 3.51], [9.88, 8.97, 7.29], [10.27, 6.69, 3.26], [7.39, 9.9, 7.34], [9.84, 1.07, 7.23], [6.14, 4.91, 7.98], [5.83, 2.43, 9.55], [3.62, 3.31, 7.38], [8.98, 4.22, 2.71], [1.92, 0.12, 4.1], [8.1, 6.77, 7.7], [3.93, 2.71, 4.09], [5.06, 9.82, 3.92], [0.25, 4.55, 4.79], [5.78, 7.01, 10.0], [8.29, 8.8, 9.64], [10.57, 10.41, 9.94], [6.67, 1.75, 6.91], [1.22, 4.38, 8.45], [2.65, 7.57, 0.29], [5.26, 9.56, 8.92], [3.41, 6.53, 8.55], [10.4, 9.73, 4.7], [7.96, 7.17, 1.7], [4.09, 1.36, 1.52], [1.49, 10.39, 7.1], [9.73, 1.78, 4.71], [1.64, 10.33, 1.24], [8.1, 4.37, 5.68], [6.93, 2.05, 1.24], [6.97, 1.46, 3.9], [5.07, 6.89, 2.59], [2.5, 5.34, 2.63], [7.79, 4.79, 0.0], [7.71, 9.6, 4.52], [5.8, 7.59, 6.79], [1.63, 2.2, 5.87], [0.9, 7.71, 8.91], [7.76, 6.89, 4.71], [2.98, 8.45, 6.37], [7.95, 0.76, 9.61], [0.28, 7.12, 5.81], [3.74, 4.25, 10.56], [1.1, 2.48, 2.3], [2.66, 5.52, 5.39], [9.74, 2.69, 0.16], [8.75, 3.53, 8.53], [1.9, 2.18, 10.45], [0.48, 5.19, 0.18], [9.66, 10.64, 2.07], [6.72, 9.57, 1.67], [5.24, 5.4, 5.33], [5.73, 4.25, 2.13], [10.55, 8.17, 1.05], [2.8, 9.9, 9.58], [4.3, 0.28, 6.29]], "Sn": [[1.05, 8.44, 7.07], [6.9, 5.87, 6.28], [9.15, 10.36, 8.49], [7.82, 2.65, 10.27], [0.46, 0.63, 5.67], [6.76, 8.25, 8.46], [1.23, 6.29, 4.17], [1.17, 8.95, 10.48]], "Zn": [[3.32, 9.65, 4.79], [7.35, 3.16, 2.81], [5.07, 2.94, 0.66], [2.78, 3.1, 9.04], [8.7, 0.41, 3.69], [3.59, 2.01, 5.85], [5.53, 3.11, 7.66], [4.77, 5.38, 9.31], [10.5, 3.75, 9.5], [10.48, 3.13, 3.51], [3.06, 0.56, 0.13], [6.22, 0.55, 8.7], [9.1, 5.37, 4.31], [3.25, 7.25, 2.05], [2.71, 1.59, 3.11], [7.96, 5.31, 8.9], [1.73, 6.07, 9.52], [4.07, 8.19, 9.81], [3.46, 10.12, 7.75]]}}, "density": {"method": "The volume that VASP's r²SCAN+rVV10 gave after the learned potential's quench.", "known_error": "It was 4% from the measured density (root mean square) in 45 oxide glasses and dense films.", "g_per_cm3": 6.29}, "thermal_conductivity": {"method": "Calculated by the harmonic theory of Allen and Feldman, in r²SCAN+rVV10 without spin, by our plane-wave PAW DFT code. That relaxed the cell's atoms again at its volume, to 0.003 eV/Å, and found its force constants by perturbation theory, at 500 eV and Γ. They were interpolated to 4×4×4 wavevectors, with the long-ranged forces of the Born charges. A mode's diffusivity sums its couplings to the others by the heat flux, and we gave that sum's delta function a Gaussian's standard deviation of 1 meV, which is four spacings of the lower half of the modes. The modes have Bose–Einstein statistics, and the structure is frozen at every temperature. Anharmonicity, the long free paths of sound waves, any electrons' heat and a film's interfaces are left out.", "known_error": "It usually reads low, and it failed its check on films. For about 55 bulk oxide glasses at room temperature, it gave a median 0.8 of the measured value, and 0.65 to 1.1 for eight in ten. About a quarter of those were measured as diffusivities, which we multiplied by our own heat capacities. For 19 oxide and nitride films the median was 0.8 too, but that range was 0.5 to 1.6, and it predicted the changes between one laboratory's films no better than assuming none. In–Zn and In–Ga–Zn oxides read 0.45 to 0.75, and no oxide of Hf or Zr could be checked. Other temperatures are nearly unchecked, and the cold values can be much lower still, as Si₃N₄'s was at 100 K.", "cautions": ["Some of these results are doubtful; see the notes after them."], "at_300_k_w_per_m_k": 0.751, "along_x_y_and_z_at_300_k_w_per_m_k": [0.787, 0.747, 0.718], "by_temperature_w_per_m_k": {"100 K": 0.437, "150 K": 0.566, "200 K": 0.653, "250 K": 0.711, "300 K": 0.751, "400 K": 0.798, "500 K": 0.824, "600 K": 0.838}, "notes_on_the_results": {"cautions": ["In this cell, the Bragg reflections are near or over our limit for a glass, so there may be some crystalline order."]}}, "dielectric_response": {"method": "Perturbation theory in r²SCAN+rVV10 by our DFT code, on a shifted 2×2×2 mesh, with the ions' part from the harmonic modes at Γ. One soft mode can dominate that part in a cell.", "known_error": "These weren't themselves checked against measurements. In 356 oxide cells both constants were a median 2% above those of a method in VASP, whose static constant erred by about 25% against measured oxides. That one was 1.6 to 1.8 times too high for five of nine films with much La or Zr, and only 0.4 to 0.6 of the four highest measured constants, those of Nb₂O₅, SrTa₂O₆, LaLuO₃ and a bismuth borate.", "electronic_dielectric_constant": 4.3, "static_dielectric_constant": 14.5, "mean_born_charges_e": {"In": 3.25, "O": -2.1, "Sn": 3.97, "Zn": 2.11}}, "run_times": ["r²SCAN+rVV10 relaxation, perturbation theory with a field and Allen–Feldman sums in our DFT code (97 atoms): 641 s on 16 vCPUs (AMD EPYC)."]}